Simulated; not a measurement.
{"formula": "Rb3Ta3O6(BO3)2", "space_group": "P-62m", "property": "band gap", "method": {"name": "HSE06, without phonons or spin–orbit coupling, but for the values that name the coupling", "program": "dft", "known_error": "In our tests on 35 oxides of early transition metals to which it gave over 4 eV, HSE06's gap was always wider than the measured one, mostly an edge of absorption, by 1.0 eV on average."}, "notes": ["The change that spin–orbit coupling makes to the gap is from HSE06 made self-consistent with it."], "structure": {"cell": {"a": 8.865, "c": 3.931}, "sites": [["Rb", "3f", 0.4049, 0, 0], ["Ta", "3g", 0.755, 0, 0.5], ["B", "2d", "1/3", "2/3", 0.5], ["O", "3f", 0.7384, 0, 0], ["O", "3g", 0.1752, 0, 0.5], ["O", "6k", 0.1925, 0.6917, 0.5]], "relaxed_in": "r²SCAN", "starting_structure": "a calculated one from the Open Quantum Materials Database"}, "values": {"band_gap_eV": 4.16, "gap_type": "indirect", "valence_top_at": "A", "conduction_bottom_at": "Γ", "least_direct_gap_eV": 4.37, "least_direct_gap_at": "Γ", "band_gap_with_spin_orbit_eV": 4.14, "least_direct_gap_with_spin_orbit_eV": 4.35}, "ground_state": {"method": "r²SCAN", "program": "dft", "energy_above_hull_meV_per_atom": 0, "band_gap_eV": 3.18, "band_gap_with_spin_orbit_eV": 3.15, "magnetic_order": "none"}, "run_times": {"this_property": ["HSE06 single point with band energies, 2 runs (20 atoms): 24 s (45 k-points, bands at 4 k-points) and 25 s (20 k-points, bands at 1 k-point) on 16 vCPUs (AMD EPYC).", "HSE06+SOC single point with band energies (20 atoms, 20 k-points, bands at 1 k-point): 1.7 min on 16 vCPUs (AMD EPYC).", "Together these used 41 vCPU-minutes."]}}